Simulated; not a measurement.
{"formula": "SbBrO2F6", "space_group": "P2/c", "property": "Bader charges", "method": {"name": "r²SCAN+rVV10, with Bader's analysis of the density", "program": "our DFT code", "known_error": "In our tests on over 100 crystals, our DFT code's and VASP's mean charges of an element differed by 0.01 e in the median, and by about 0.3 e at most, in perchlorates, where our DFT code's match a calculation with all the electrons."}, "notes": ["A Bader charge is not an oxidation state: in a salt it's usually smaller, and in an alloy it also counts how the atoms share the space.", "Our own script averages the atoms' charges, and gives any maximum of the density on a bond between two like atoms of a non-metal or metalloid to those atoms.", "The values leave out spin–orbit coupling.", "The remaining notes are on the crystal's structure and ground state.", "In a crystal of molecules, the gap in r²SCAN+rVV10 was typically 35 to 45% narrower than by G₀W₀ in our tests."], "values": {"mean_charges_e": {"Sb": 3.4, "Br": 2.16, "O": -0.68, "F": -0.7}, "mean_basin_volumes_Å3": {"Sb": 8.2, "Br": 13.7, "O": 16.2, "F": 15.2}}, "structure": {"cell": {"a": 7.094, "b": 5.742, "c": 9.725, "beta": 132.84}, "sites": [["Sb", "2e", 0, 0.0198, 0.25], ["Br", "2f", 0.5, 0.6391, 0.25], ["O", "4g", 0.3569, 0.4833, 0.0673], ["F", "4g", 0.1451, 0.2426, 0.2044], ["F", "4g", 0.1395, 0.2265, 0.7083], ["F", "4g", 0.301, 0.0129, 0.5086]], "relaxed_in": "r²SCAN+rVV10", "starting_structure": "a measured one from the Crystallography Open Database"}, "ground_state": {"method": "r²SCAN+rVV10", "program": "our DFT code", "energy_above_hull_meV_per_atom": 53, "magnetic_order": "none"}, "notes_on_the_results": {"notes": ["The remaining notes are on the crystal's structure and ground state.", "Its volume ends 5% smaller than in the measured structure from which it began. The calculation leaves out thermal and zero-point expansion."]}, "run_times": {"this_property": ["Our DFT code, r²SCAN+rVV10 single point with Bader charges (20 atoms, 128 k-points): 15 s on 16 vCPUs (AMD EPYC)."]}}